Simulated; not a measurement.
{"formula": "Ca3Ni8In", "space_group": "R3m", "property": "relaxed structure and formation energy", "method": {"name": "r²SCAN", "program": "dft", "known_error": "On magnetic metals in our tests, it missed measured formation enthalpies by 0.08 eV per atom and volumes by 2% on average. Its competing phases and elements may have used any of our builds. Put on one zero, their energies agreed within 0.13 meV per atom in nine of ten, but about one magnetic run in fifty ended in another state."}, "notes": ["A learned potential took the relaxation's first steps, and DFT finished it. No distortion of lower symmetry was looked for, except any that an order of spins or orbitals brings, so the crystal may be unstable against one.", "The hull is built from a list of measured and predicted phases of these elements, in the same method. Most of those were relaxed by a learned potential and then loosely by DFT, which in a few left the potential's cell as it was.", "In our tests the cohesive energies of 22 transition metals missed by 0.4 eV per atom on average, and a compound carries its elements' errors in proportion.", "The states at the Fermi level are averaged over about 0.1 eV.", "A label such as Ca1 counts that element's sites, in the structure's order.", "The formation energy is relative to fcc Ca, ferromagnetic fcc Ni and tetragonal In.", "Our list of phases has no other structure of this formula, so none was compared."], "caution": "Some of these results are doubtful; see the notes after them.", "structure": {"cell": {"a": 4.975, "c": 24.502}, "sites": [["Ca", "3a", 0, 0, 0], ["Ca", "3a", 0, 0, 0.1263], ["Ca", "3a", 0, 0, 0.5025], ["Ni", "3a", 0, 0, 0.3131], ["Ni", "3a", 0, 0, 0.8136], ["Ni", "9b", 0.1652, 0.8348, 0.8989], ["Ni", "9b", 0.1697, 0.8303, 0.395], ["In", "3a", 0, 0, 0.6256]], "relaxed_in": "r²SCAN", "before_relaxation": {"source": "a calculated one from the Alexandria database", "space_group": "R3m", "cell": {"a": 5.034, "c": 24.708}, "sites": [["Ca", "3a", 0, 0, 0], ["Ca", "3a", 0, 0, 0.1262], ["Ca", "3a", 0, 0, 0.5024], ["Ni", "3a", 0, 0, 0.3132], ["Ni", "3a", 0, 0, 0.8137], ["Ni", "9b", 0.1654, 0.8346, 0.8987], ["Ni", "9b", 0.1694, 0.8306, 0.3952], ["In", "3a", 0, 0, 0.6255]]}}, "values": {"formation_energy_eV_per_atom": -0.147, "energy_above_hull_meV_per_atom": 29, "cohesive_energy_eV_per_atom": 3.97, "band_gap_eV": 0.0, "states_at_fermi_level_per_eV_per_atom": 0.57, "unenhanced_sommerfeld_coefficient_mJ_per_K2_per_mol_of_atoms": 1.35, "density_g_per_cm3": 6.68, "volume_Å3_per_atom": 14.59, "magnetic_order": "ferromagnetic", "kind_of_order_is_decided_in_this_method": false, "net_moment_μB_per_formula_unit": 1.23, "dimensions_of_bonding": 3, "is_polar": true, "nearest_neighbours_Å": {"Ni–Ni": 2.44, "Ca–Ni": 2.86, "Ni–In": 2.89}, "neighbours": {"Ca1": "12 Ni (3 at 2.86 and 9 at 2.91 Å), 3 In at 3.04 Å and 1 Ca at 3.10 Å", "Ca2": "12 Ni (3 at 2.92, 6 at 2.95 and 3 at 2.97 Å) and 4 Ca (3 at 3.06 and 1 at 3.10 Å)", "Ca3": "12 Ni (3 at 2.92, 6 at 2.93 and 3 at 3.01 Å), 1 In at 3.02 Å and 3 Ca at 3.06 Å", "Ni1": "6 Ni (3 at 2.45 and 3 at 2.48 Å), 3 Ca at 2.91 Å and 3 In at 2.92 Å [icosahedron]", "Ni2": "6 Ni (3 at 2.52 and 3 at 2.53 Å) and 6 Ca at 2.92 Å [icosahedron]", "Ni3": "6 Ni at 2.45 to 2.53 Å, 4 Ca (1 at 2.86, 2 at 2.93 and 1 at 2.97 Å) and 2 In at 2.89 Å [icosahedron]", "Ni4": "6 Ni at 2.44 to 2.53 Å, 1 In at 2.89 Å and 5 Ca (2 at 2.91, 2 at 2.95 and 1 at 3.01 Å) [icosahedron]", "In": "12 Ni (9 at 2.89 and 3 at 2.92 Å) and 4 Ca (1 at 3.02 and 3 at 3.04 Å)"}, "lowest_mixture_of_other_formulas": [{"formula": "Ca2Ni7", "space_group": "R-3m", "share_of_atoms": 0.75, "formation_energy_eV_per_atom": -0.105, "structure_is_from": "the Materials Project"}, {"formula": "CaIn", "space_group": "I4/mmm", "share_of_atoms": 0.167, "formation_energy_eV_per_atom": -0.586, "structure_is_from": "the Materials Project"}, {"formula": "Ni", "share_of_atoms": 0.083}], "energy_above_that_mixture_meV_per_atom": 29}, "notes_on_the_results": {"notes": ["The relaxed crystal is itself among the listed phases, one from Alexandria.", "The magnetic order is undecided, since the lowest states are too close to rank with confidence. DFT often gives a metal weak moments that the real one lacks, so this one's may not be real."]}, "run_times": {"relaxation_and_ground_state": ["The learned potential PET-OMat, first guess at the structure, which DFT may not use (12 atoms): 12 s on 4 vCPUs (Intel Xeon).", "r²SCAN single point, 9 runs (12 atoms): from 13 s (196 k-points, light settings) to 41 s (196 k-points, spin-polarised, light settings) on 4 vCPUs (Intel Xeon), summing to 4.4 min.", "r²SCAN single point (12 atoms, 500 k-points, spin-polarised): 30 s on 16 vCPUs (Intel Xeon).", "r²SCAN relaxation (12 atoms, 256 k-points, spin-polarised, 5 steps): 37 s on 16 vCPUs (Intel Xeon).", "r²SCAN single point with band energies (12 atoms, 500 k-points, bands at 150 k-points, spin-polarised): 66 s on 16 vCPUs (Intel Xeon).", "Together these used 54 vCPU-minutes."]}}